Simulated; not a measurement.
{"property": "capture of carriers at a defect's level", "host": "monoclinic HfO₂", "formula": "HfO2", "space_group": "P2_1/c", "defect": "Ru on a site of Hf", "symbol": "Ru_Hf", "level": "(0/-1)", "series": ["Capture at the levels of Ru_Hf in monoclinic HfO₂", "Capture at the (0/-1) level of Ru_Hf in monoclinic HfO₂, alone and with a neighbouring defect", "Capture at the (0/-1) level of defects on a site of Hf in monoclinic HfO₂", "Capture at the (0/-1) level of Ru on a cation's site, in several hosts"], "method": "Every value is calculated by DFT, and not measured, in our plane-wave PAW DFT code. Each is under its method's name: the screened hybrid HSE06; DD-r²SCAN, which is r²SCAN with a share of 1/ε∞ = 0.22 of unscreened exact exchange; the middle-range hybrid HISS; or plain r²SCAN, whose gap is too narrow. The cell has 144 sites, on r²SCAN's lattice, with one mean-value k-point and smooth cutoffs centred on 510 eV (HSE06 and HISS) and 540 eV (DD-r²SCAN and r²SCAN). Each charge's start came from a search of many sites, shapes and spins in r²SCAN and HSE06. HSE06 relaxed those starts. To find two states that a downhill path joins, one charge's structure is then given the other charge and relaxed. Each method relaxed both states at those spins, and followed each along the line through the minima, with closed shells kept unpolarised. Lower electronic states were searched for at both minima's structures, and not at the other points. The points take a looser SCF tolerance than the default, which moved a test's energy by under 0.2 meV. Where the carrier leaves its orbital on the defect, the difference of the two curves is extended as a straight line. Levels have Kumagai and Oba's correction (Phys. Rev. B 89, 195205), and count from that method's own band edges. The ions beyond the cell are added, as a second vibration that a point charge displaces, to the relaxation energies, Huang–Rhys factors, light, barriers and cross-sections. Cross-sections follow Alkauskas, Yan and Van de Walle (Phys. Rev. B 90, 075202), on each method's anharmonic curves. All take HSE06's electron–phonon coupling with the bands within 26 meV of the edge, uncorrected for the cell's charge, and a point charge's Sommerfeld factor at HSE06's harmonic mean mass. That analysis is by our own code. There is no spin–orbit coupling, dispersion term, vibrational entropy or narrowing of the gap by vibrations.", "lab_check": {"result": "This kind missed most of the marks that were set before it was compared with measurements. Only its levels passed. The figures are HSE06's, mostly for Si, Ge and GaN, and no gate oxide or silicon nitride was checked.", "levels": "Passed in HSE06 and DD-r²SCAN, and missed in the other two. 55 of 57 were found, and missed by 0.13 eV on average (10% of the gap), and by up to 0.67. DD-r²SCAN's missed by 0.13, HISS's by 0.18 and r²SCAN's by 0.28. Differences within a host missed by 0.14 eV, which is 90% of their mean size, though those over 0.2 eV had the right sign in 93% of pairs. The only three in oxides (Ga₂O₃ and ZnO) were all about 0.4 eV too shallow (34 to 71% of their depth). HSE06's gaps of GaN and AlN are 8% too narrow, and the other hybrids' 5 to 16% too wide. Oxides' gaps may be further off.", "relaxation_energies": "Missed. 20 were too large by 0.17 eV on average (53% of the measured mean), as an offset and not a factor, and the other hybrids' were larger still. In GaN about 0.07 eV of that comes from how the measured ones are defined. Changes within a host were good to 28%, and those over 0.1 eV had the right sign in 96% of pairs. Ten phonon energies were 37% too low, largely as they leave out the ions beyond the cell.", "light": "Missed. All 16 energies were too low, by 0.45 eV on average (17%; DD-r²SCAN's missed by 12% and HISS's by 11%) and by up to 1.3 in ZnO, though changes over 0.2 eV within a host all had the right sign. Ten widths in GaN were within 11% on average, but their order was unreliable.", "cross_sections": "Missed badly. 30 of 44 got a value. The 16 that release under three times their relaxation energy were off by a median factor of 10, and by up to 10⁵. The other 14 were off by a median factor of about 6,000, and by up to 10¹⁰ or more, nearly all too low, as were all 7 at attractive centres.", "barriers": "Missed. The cross-sections' own had a value for only 11, which missed by 0.02 eV on average, or as much as their size. Of the 16 classical barriers on the curves, 8 were under 0.1 eV, and the rest were 0.12 to 2.3 eV. So a high barrier or a small cross-section here doesn't show that the real capture is slow."}, "known_error": "A random sample, of 69 levels of 25 defects, was repeated in HSE06 in a cell about twice as large, at one k-point. In gaps over 2 eV the levels moved by 0.3% of the gap on average, the relaxation energies by 1.5% of their mean and the barriers by 5% of theirs. In narrower gaps those were 1.3%, 7% and 27%, the last mostly in a few cases. Cross-sections typically moved under twofold, but at worst by over 10⁵ (in Ge). By the later, fuller set of those repeats, about one in nine distances between the minima, and one in seven Huang–Rhys factors, moved by 10% or more. Searching 26 crossings in all coordinates changed their barriers by about 20% of their mean, and lowered 5 by over 0.1 eV. In a small cell, VASP's HSE06 repeated 172 sums of the two relaxation energies to 0.3% of their mean in the wider gaps, and to 0.5% in the narrower. In one more it ended in another electronic state, and was 55% higher. A barrier that rests on an extended curve is rough. Searching 47 defects again, with three times the random moves, found a state that was over 0.1 eV lower at 5 of their 154 stable charges (3%), all in oxides.", "definitions": "Q is the mass-weighted distance along the straight line from the higher charge's minimum (x = 0) to the lower's (x = 1). A charge's relaxation energy is its energy at the other's structure above its own minimum. Its phonon energy is from the cell's curvature along Q about that minimum, and its Huang–Rhys factor counts the phonons in its relaxation. A barrier on the curves is the least classical energy at which the two states meet, with the carrier at its band's edge. Tunnelling or a crossing off the line can make a real activation energy far lower, and a repulsive centre's field adds to it. Marcus's is (released − λ)²/4λ, for the mean relaxation energy λ, where the two are within twofold. A capture is inverted if it releases more than the final charge's relaxation energy. Light's energies are vertical ones, between the level and that band's edge. They're given where they lie in the gap and both charges keep the carrier on the defect, and don't show that it glows. A width is at half height, for a Gaussian. It takes one vibration along the line for all those in the cell, and so is narrower than they would give wherever soft and stiff ones both take part. A cross-section is for direct capture by many phonons alone, into one final structure, and is the coefficient over √(3kT/m), with the density-of-states mass. It leaves out capture through excited or hydrogen-like states, other vibrations, Auger capture and light, so a real one can be far larger. The carrier is taken to be in its band, though many oxides trap holes by themselves. A host's atom between the sites, with an empty site beside it, has sometimes just swung aside by about 1 Å, with its bonds whole. A small v is a vacancy.", "notes_with_values_in_HSE06_unless_they_name_another_method": ["In this host HSE06 traps a hole with no defect, about 0.11 eV from its band's edge. So a defect binds one only by as much as its level is deeper than that."], "band_gap_eV": {"HSE06": 5.72, "DD-r²SCAN": 6.58, "HISS": 6.58, "r²SCAN": 4.59}, "level_above_valence_band_eV": {"HSE06": 2.76, "DD-r²SCAN": 3.17, "HISS": 3.12, "r²SCAN": 2.22}, "distance_between_the_minima_u½Å": {"HSE06": 1.49, "DD-r²SCAN": 1.5, "HISS": 1.47, "r²SCAN": 1.48}, "longest_move_of_an_atom_Å": {"HSE06": 0.09, "DD-r²SCAN": 0.11, "HISS": 0.11, "r²SCAN": 0.09}, "part_of_each_relaxation_energy_from_ions_beyond_the_cell_eV": 0.28, "states": [{"charge": 0, "net_spin_μB": 2, "structure_in_HSE06": "One Ru lies on a 7-fold site of Hf, with 6 O at 1.92 to 2.19 Å.", "relaxation_energy_eV": {"HSE06": 0.84, "DD-r²SCAN": 0.87, "HISS": 0.91, "r²SCAN": 0.77}, "phonon_energy_meV": {"HSE06": 46, "DD-r²SCAN": 48, "HISS": 50, "r²SCAN": 44}, "Huang_Rhys_factor": {"HSE06": 15.0, "DD-r²SCAN": 16.0, "HISS": 16.0, "r²SCAN": 14.0}}, {"charge": -1, "net_spin_μB": 1, "structure_in_HSE06": "One Ru lies on a 7-fold site of Hf, with 6 O at 1.99 to 2.22 Å.", "relaxation_energy_eV": {"HSE06": 0.86, "DD-r²SCAN": 0.89, "HISS": 0.93, "r²SCAN": 0.78}, "phonon_energy_meV": {"HSE06": 46, "DD-r²SCAN": 47, "HISS": 50, "r²SCAN": 44}, "Huang_Rhys_factor": {"HSE06": 16.0, "DD-r²SCAN": 16.0, "HISS": 17.0, "r²SCAN": 15.0}}], "electron_capture": {"reaction": "Ru_Hf(0) + e⁻ → Ru_Hf(-1)", "centre": "neutral", "energy_released_eV": {"HSE06": 2.96, "DD-r²SCAN": 3.41, "HISS": 3.45, "r²SCAN": 2.36}, "barrier_rests_on_an_extended_curve_in": "HSE06, DD-r²SCAN and HISS", "Marcus's_barrier_eV": {"HSE06": 1.32, "DD-r²SCAN": 1.81, "HISS": 1.73, "r²SCAN": 0.82}, "emitted_light_eV": {"HSE06": 2.1, "DD-r²SCAN": 2.52, "HISS": 2.52, "r²SCAN": 1.58}, "its_width_at_0_K_eV": {"HSE06": 0.53, "DD-r²SCAN": 0.54, "HISS": 0.56, "r²SCAN": 0.5}, "absorbed_light_that_frees_the_carrier_eV": {"HSE06": 3.8, "DD-r²SCAN": 4.28, "HISS": 4.37, "r²SCAN": 3.13}, "doubts_on_the_cross_section": "In HSE06 the capture releases over three times its relaxation energy, where one vibration gives far too little, and other routes usually take over.", "direct_multiphonon_cross_section_at_300_K_cm²": {"HSE06": "under 1e-24", "DD-r²SCAN": "under 1e-24", "HISS": "under 1e-24", "r²SCAN": 4.2e-22}, "in_HSE06": {"coupling_eV_per_u½Å": 0.013, "coupling_taken_at": "Ru_Hf(-1)", "Sommerfeld_factor_at_300_K": 1.0}}, "hole_capture": {"reaction": "Ru_Hf(-1) + h⁺ → Ru_Hf(0)", "centre": "attractive", "energy_released_eV": {"HSE06": 2.76, "DD-r²SCAN": 3.17, "HISS": 3.12, "r²SCAN": 2.22}, "barrier_rests_on_an_extended_curve_in": "HSE06, DD-r²SCAN, HISS and r²SCAN", "Marcus's_barrier_eV": {"HSE06": 1.08, "DD-r²SCAN": 1.49, "HISS": 1.31, "r²SCAN": 0.68}, "emitted_light_eV": {"HSE06": 1.92, "DD-r²SCAN": 2.3, "HISS": 2.21, "r²SCAN": 1.46}, "its_width_at_0_K_eV": {"HSE06": 0.51, "DD-r²SCAN": 0.52, "HISS": 0.54, "r²SCAN": 0.49}, "absorbed_light_that_frees_the_carrier_eV": {"HSE06": 3.62, "DD-r²SCAN": 4.06, "HISS": 4.06, "r²SCAN": 3.0}, "doubts_on_the_cross_section": "In HSE06 the capture releases over three times its relaxation energy, where one vibration gives far too little, and other routes usually take over. An attractive centre often captures much faster through its hydrogen-like states.", "direct_multiphonon_cross_section_at_300_K_cm²": {"HSE06": 1.7e-22, "DD-r²SCAN": "under 1e-24", "HISS": 7.2e-24, "r²SCAN": 3.2e-19}, "in_HSE06": {"coupling_eV_per_u½Å": 0.034, "coupling_taken_at": "Ru_Hf(0)", "Sommerfeld_factor_at_300_K": 15.0, "coefficient_at_300_K_cm³_per_s": 1.2e-15, "cross_section_cm²": {"150 K": 5e-23, "450 K": 1.5e-21}, "its_activation_energy_near_300_K_eV": 0.1}}, "agreement_between_methods": {"the_level_lies": {"in the gap's lower half": "HSE06, DD-r²SCAN, HISS and r²SCAN"}, "the_lower_barrier_on_the_curves_is": {"the hole's": "HSE06, DD-r²SCAN, HISS and r²SCAN"}, "the_electron's_capture_is": {"inverted": "HSE06, DD-r²SCAN, HISS and r²SCAN"}, "the_hole's_capture_is": {"inverted": "HSE06, DD-r²SCAN, HISS and r²SCAN"}, "range_of_λ_among_the_hybrids_as_percent_of_its_mean": 9}, "atoms_in_HSE06": {"orbital_that_takes_the_carrier": "By Löwdin's projections at x = 0.5 and one k-point, which can make like atoms differ, it has 75% on Ru1 (mostly d) and 6% on O3 (mostly p), and 0% on the half of the atoms that is furthest from the defect.", "bonds_and_near_distances_that_change_most_Å_from_0_to_-1": ["O3–Ru1 1.975 → 2.093", "Hf3–O3 2.122 → 2.025", "Hf2–O3 2.173 → 2.104", "O1–Ru1 1.921 → 1.987", "O5–Ru1 2.104 → 2.169", "Hf1–O5 2.243 → 2.186"], "columns": "atom | place at x = 0, in Å from the defect's middle | move to x = 1, in Å | moments at x = 0 and 1, in μB | Bader charges likewise", "nearest_atoms": ["Ru1 | 0.00 0.00 0.00 | -0.04 -0.02 0.00 | 1.55 0.85 | 1.96 1.61", "O1 | 1.60 -1.05 0.10 | 0.06 0.01 -0.01 | 0.10 0.03 | -1.20 -1.25", "O2 | 0.68 0.72 1.68 | 0.01 0.03 0.01 | 0.04 0.02 | -1.20 -1.25", "O3 | 1.00 1.47 -0.87 | 0.06 0.05 -0.04 | 0.09 0.00 | -1.22 -1.28", "O4 | -1.10 -1.46 1.01 | -0.05 -0.05 0.01 | 0.02 0.00 | -1.32 -1.33", "O5 | -1.60 1.14 0.75 | -0.07 0.02 0.05 | 0.05 0.02 | -1.32 -1.35", "O6 | -0.72 -1.33 -1.58 | -0.03 -0.04 -0.04 | 0.02 0.01 | -1.33 -1.35", "Hf1 | -2.73 -0.36 1.97 | 0.01 0.00 -0.01 | 0.01 0.00 | 2.77 2.77", "Hf2 | 0.30 2.18 -2.80 | 0.02 -0.01 0.03 | 0.01 0.00 | 2.77 2.76", "Hf3 | 2.76 2.62 -0.61 | -0.02 -0.01 -0.01 | 0.01 0.00 | 2.77 2.76"]}, "curves_in_HSE06": {"columns": "x | Q in u½Å | the cell's energy in eV above its own minimum, of Ru_Hf(0) | of Ru_Hf(-1). Brackets mark a point that the curve leaves out, as one charge's electrons are changing their state there or before it, and a dash one that wasn't obtained.", "points": ["-2.05 | -3.06 | 2.614 | –", "-1.53 | -2.27 | 1.410 | (3.684)", "-1.01 | -1.51 | 0.608 | 2.337", "-0.50 | -0.74 | 0.144 | 1.292", "0.00 | 0.00 | 0.000 | 0.572", "0.25 | 0.37 | 0.035 | 0.321", "0.50 | 0.74 | 0.140 | 0.142", "0.75 | 1.12 | 0.313 | 0.035", "1.00 | 1.49 | 0.552 | 0.000", "1.50 | 2.23 | 1.210 | 0.139", "2.03 | 3.02 | (2.181) | 0.599", "2.58 | 3.83 | – | 1.401", "3.15 | 4.68 | – | 2.603"]}, "host_crystal": {"primitive_cell_Å": ["5.1136 0.0000 -0.0068", "0.0000 5.1816 0.0000", "-0.8647 0.0000 5.2237"], "supercell_matrix": [[-1, 2, -1], [1, 2, 1], [2, -1, -1]], "nearest_image_Å": 12.4, "means_over_directions_in_r²SCAN": {"optical_permittivity": 4.55, "static_permittivity": 17.6, "mean_longitudinal_optical_phonon_meV": 83}, "masses_of_one_band_and_valley_in_HSE06": {"electron": {"density_of_states": 1.6, "harmonic_mean": 1.3}, "hole": {"density_of_states": 3.1, "harmonic_mean": 2.7}}}, "run_times": ["HSE06 relaxation and search for lower electronic states in our DFT code, 3 runs (144 atoms): 51 to 64 s each on one H200.", "HSE06 in our DFT code: both charges' relaxations, the points of both curves, and the searches for lower electronic states (144 atoms): 419 s on one H200.", "HSE06 relaxation of the perfect supercell, and band edges in the primitive cell, in our DFT code (144 atoms): 19 s on one H200.", "HSE06 electron–phonon couplings with the band edges in our DFT code (144 atoms): 254 s on one H200.", "DD-r²SCAN in our DFT code: both charges' relaxations, the points of both curves, and the searches for lower electronic states (144 atoms): 569 s on one H200.", "DD-r²SCAN relaxation of the perfect supercell, and band edges in the primitive cell, in our DFT code (144 atoms): 17 s on one H200.", "HISS in our DFT code: both charges' relaxations, the points of both curves, and the searches for lower electronic states (144 atoms): 553 s on one H200.", "HISS relaxation of the perfect supercell, and band edges in the primitive cell, in our DFT code (144 atoms): 49 s on one H200.", "r²SCAN in our DFT code: both charges' relaxations, the points of both curves, and the searches for lower electronic states (144 atoms): 1,704 s on 32 vCPUs (AMD EPYC).", "r²SCAN relaxation of the perfect supercell, and band edges in the primitive cell, in our DFT code (144 atoms): 20 s on 32 vCPUs (AMD EPYC)."]}